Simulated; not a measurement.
{"series": "Reductive elimination of H–F from MHF4, in the gas", "what_changes": "the central atom, M", "about": "These values are gathered from the members' own records, and the series may have further members that aren't given here. A pair of members is compared in the methods that have both. The methods disagree on it if two put it in opposite orders, each by more than any stated margin, and it's otherwise too close to tell if one is within that margin. Signs are counted likewise. A percentage is null where the mean size is within the margin. Agreement between methods doesn't show that they're right.", "quantities": [{"quantity": "the reaction's enthalpy at 298 K, in kJ/mol", "methods_and_checks": ["Single points, in Gaussian bases, on PBE0-D3(BJ) structures, with shared vibrational and spin–orbit terms. CCSD(T) is in a triple-zeta basis, with MP2's correction to quadruple zeta. A member may never have been made. The check that follows covers only the members that are marked as within it. On 16 measured enthalpies of reductive elimination (of H2, CH4, SiH4 or a halogen, mostly from groups 13 and 14), ωB97M-V is off by a mean of 11 kJ/mol (3.7%), and passes the marks that were set beforehand."], "members": [{"member": "NbHF4", "note": "In ωB97M-V the broken-symmetry singlet (a mixture of spins, with ⟨S²⟩ = 0.54 in ωB97M-V) of NbF3 is only 6 kJ/mol higher, which is too little to be sure of its spin.", "ωB97M-V": 218.4, "PBE0-D3(BJ)": 216.1, "r²SCAN-D4": 249.6, "ωB97M(2)": 222.2, "CCSD(T)": 218.3}, {"member": "TaHF4", "ωB97M-V": 274.1, "PBE0-D3(BJ)": 285.0, "r²SCAN-D4": 311.8, "ωB97M(2)": 277.2, "CCSD(T)": 274.2}, {"member": "MoHF4", "ωB97M-V": 50.6, "PBE0-D3(BJ)": 50.2, "r²SCAN-D4": 95.8, "ωB97M(2)": 58.6, "CCSD(T)": 44.5}, {"member": "WHF4", "ωB97M-V": 188.8, "PBE0-D3(BJ)": 180.5, "r²SCAN-D4": 214.4, "ωB97M(2)": 194.7, "CCSD(T)": 184.3}, {"member": "RuHF4", "ωB97M-V": -29.8, "PBE0-D3(BJ)": -4.5, "r²SCAN-D4": 59.3, "ωB97M(2)": -11.6, "CCSD(T)": -15.0}, {"member": "IrHF4", "note": "IrHF4 has a degenerate ground state, whose spin–orbit lowering (about 19 kJ/mol to first order) is treated only roughly, and may be missed in part or wholly. Every method shares that error. In ωB97M-V the broken-symmetry singlet (a mixture of spins, with ⟨S²⟩ = 0.62 in ωB97M-V) of IrHF4 is only 9 kJ/mol higher, which is too little to be sure of its spin. The DFT code warned of IrF3 in CCSD(T) (reference not lowest), so that method's value is less sure.", "ωB97M-V": 18.9, "PBE0-D3(BJ)": 38.9, "r²SCAN-D4": 79.8, "ωB97M(2)": 29.5, "CCSD(T)": 20.2}], "agreement": {"margin": 4.0, "all methods": {"on_each_member's_sign": {"agree": 5, "disagree": 1}, "on_each_pair's_order": {"agree": 15, "disagree": 0}}, "PBE0-D3(BJ) against ωB97M-V": {"on_each_member's_sign": {"agree": 6, "disagree": 0}, "on_each_pair's_order": {"agree": 15, "disagree": 0}, "mean_difference": 7.53, "mean_absolute_difference_as_percent_of_the_mean_size": 8.6, "mean_absolute_difference_in_changes_between_members_as_percent_of_their_mean_size": 10.9}, "r²SCAN-D4 against ωB97M-V": {"on_each_member's_sign": {"agree": 5, "disagree": 1}, "on_each_pair's_order": {"agree": 15, "disagree": 0}, "mean_difference": 48.3, "mean_absolute_difference_as_percent_of_the_mean_size": 37.1, "mean_absolute_difference_in_changes_between_members_as_percent_of_their_mean_size": 18.4}, "ωB97M(2) against ωB97M-V": {"on_each_member's_sign": {"agree": 6, "disagree": 0}, "on_each_pair's_order": {"agree": 15, "disagree": 0}, "mean_difference": 8.27, "mean_absolute_difference_as_percent_of_the_mean_size": 6.4, "mean_absolute_difference_in_changes_between_members_as_percent_of_their_mean_size": 4.3}, "CCSD(T) against ωB97M-V": {"on_each_member's_sign": {"agree": 6, "disagree": 0}, "on_each_pair's_order": {"agree": 15, "disagree": 0}, "mean_difference": 0.917, "mean_absolute_difference_as_percent_of_the_mean_size": 3.4, "mean_absolute_difference_in_changes_between_members_as_percent_of_their_mean_size": 5.4}}}, {"quantity": "the saddle point's enthalpy over the separate reactants at 298 K, in kJ/mol", "methods_and_checks": ["Single points, in Gaussian bases, on PBE0-D3(BJ) structures, with shared vibrational and spin–orbit terms. CCSD(T) is in a triple-zeta basis, with MP2's correction to quadruple zeta. A member may never have been made. The check that follows covers only the members that are marked as within it. A check on 9 measured activation energies (of β-hydride elimination from alkyls of B, Al and Ga, and of the decay of SiH4, Si2H6 and GeH4) missed its marks, as only 5 gave a saddle in PBE0. With ωB97M-V added for such saddles, 9 of the same cases give one, and ωB97M-V is off by a mean of 10 kJ/mol (6.3%), and most on Si2H6, whose saddle lies under its products. Its changes between like molecules are 83% off, and too few are clear for a verdict."], "members": [{"member": "NbHF4", "note": "The saddle is a singlet, and leads to products of that spin or to their complex. Reaching the triplet product needs a change of spin, and a saddle in that spin may lie lower. In ωB97M-V the broken-symmetry singlet (a mixture of spins, with ⟨S²⟩ = 0.54 in ωB97M-V) of NbF3 is only 6 kJ/mol higher, which is too little to be sure of its spin.", "ωB97M-V": 218.5, "PBE0-D3(BJ)": 225.8, "r²SCAN-D4": 238.9, "ωB97M(2)": 223.3, "CCSD(T)": 221.1}, {"member": "TaHF4", "note": "In enthalpy the saddle lies below the separate products, so parting those takes more than this barrier.", "ωB97M-V": 265.1, "PBE0-D3(BJ)": 267.0, "r²SCAN-D4": 275.2, "ωB97M(2)": 268.1, "CCSD(T)": 268.6}, {"member": "MoHF4", "note": "The saddle is a doublet, and leads to products of that spin or to their complex. Reaching the quartet product needs a change of spin, and a saddle in that spin may lie lower.", "ωB97M-V": 148.4, "PBE0-D3(BJ)": 152.5, "r²SCAN-D4": 161.0, "ωB97M(2)": 152.3, "CCSD(T)": 148.6}, {"member": "WHF4", "note": "The saddle is a doublet, and leads to products of that spin or to their complex. Reaching the quartet product needs a change of spin, and a saddle in that spin may lie lower.", "ωB97M-V": 192.1, "PBE0-D3(BJ)": 192.8, "r²SCAN-D4": 195.0, "ωB97M(2)": 193.5, "CCSD(T)": 190.3}, {"member": "RuHF4", "ωB97M-V": 59.8, "PBE0-D3(BJ)": 64.4, "r²SCAN-D4": 74.3, "ωB97M(2)": 65.6, "CCSD(T)": 62.5}, {"member": "IrHF4", "note": "IrHF4 has a degenerate ground state, whose spin–orbit lowering (about 19 kJ/mol to first order) is treated only roughly, and may be missed in part or wholly. Every method shares that error. In ωB97M-V the broken-symmetry singlet (a mixture of spins, with ⟨S²⟩ = 0.62 in ωB97M-V) of IrHF4 is only 9 kJ/mol higher, which is too little to be sure of its spin. Its own record has more doubts.", "ωB97M-V": 63.8, "PBE0-D3(BJ)": 65.1, "r²SCAN-D4": 66.7, "ωB97M(2)": 64.8, "CCSD(T)": 62.0}], "agreement": {"margin": 4.0, "all methods": {"on_each_member's_sign": {"agree": 6, "disagree": 0}, "on_each_pair's_order": {"agree": 14, "disagree": 0, "too_close_to_tell": 1}}, "PBE0-D3(BJ) against ωB97M-V": {"on_each_member's_sign": {"agree": 6, "disagree": 0}, "on_each_pair's_order": {"agree": 14, "disagree": 0, "too_close_to_tell": 1}, "mean_difference": 3.32, "mean_absolute_difference_as_percent_of_the_mean_size": 2.1, "mean_absolute_difference_in_changes_between_members_as_percent_of_their_mean_size": 2.9}, "r²SCAN-D4 against ωB97M-V": {"on_each_member's_sign": {"agree": 6, "disagree": 0}, "on_each_pair's_order": {"agree": 14, "disagree": 0, "too_close_to_tell": 1}, "mean_difference": 10.6, "mean_absolute_difference_as_percent_of_the_mean_size": 6.7, "mean_absolute_difference_in_changes_between_members_as_percent_of_their_mean_size": 8.1}, "ωB97M(2) against ωB97M-V": {"on_each_member's_sign": {"agree": 6, "disagree": 0}, "on_each_pair's_order": {"agree": 14, "disagree": 0, "too_close_to_tell": 1}, "mean_difference": 3.32, "mean_absolute_difference_as_percent_of_the_mean_size": 2.1, "mean_absolute_difference_in_changes_between_members_as_percent_of_their_mean_size": 2.3}, "CCSD(T) against ωB97M-V": {"on_each_member's_sign": {"agree": 6, "disagree": 0}, "on_each_pair's_order": {"agree": 14, "disagree": 0, "too_close_to_tell": 1}, "mean_difference": 0.9, "mean_absolute_difference_as_percent_of_the_mean_size": 1.3, "mean_absolute_difference_in_changes_between_members_as_percent_of_their_mean_size": 2.8}}}]}